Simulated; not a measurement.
{"formula": "Ti2IrCu", "space_group": "P4/mmm", "property": "Mössbauer parameters", "of": {"nucleus": "193Ir"}, "method": {"name": "r²SCAN", "program": "dft", "known_error": "These runs use's own PAW data, which differ from the ground state's."}, "notes": ["Spin–orbit coupling is left out, which can move the gradients at and beside Ir. In our tests it moved some heavy elements' by next to nothing, and Bi's in Bi₂Se₃ by over half."], "caution": "The crystal's structure or ground state is in some doubt; see the notes after the results.", "structure": {"cell": {"a": 4.435, "c": 2.968}, "sites": [["Ti", "2e", 0, 0.5, 0.5], ["Ir", "1a", 0, 0, 0], ["Cu", "1c", 0.5, 0.5, 0]], "relaxed_in": "r²SCAN", "starting_structure": "a calculated one from the Alexandria database"}, "values": {"sites": {"Ir": {"isomer_shift_mm_per_s": 2.05, "quadrupole_splitting_mm_per_s": 0.91, "Vzz_1e21_V_per_m2": 5.93, "asymmetry": 0, "Vzz_axis": "along c (towards a neighbouring Ir)"}}}, "ground_state": {"method": "r²SCAN", "program": "dft", "energy_above_hull_meV_per_atom": 29, "magnetic_order": "none"}, "notes_on_the_results": {"notes": ["The parameters are for atoms at rest. Velocities are for the γ ray of 73 keV. The splitting has the sign of eQVzz, for the ground level's tabulated quadrupole moment Q of +751 mb (Stone, IAEA, INDC(NDS)-0833, 2021).", "By Löwdin's projections in the DFT code, Ir's d orbitals hold 7.97 electrons, and dxy + dx²−y² − (dxz + dyz)/2 − dz² is +0.06, with z along the axis of Vzz. These counts move charge from anions to cations, so they compare only between sites with like neighbours, and to about 0.03 electron. A positive imbalance makes Vzz more positive, but uneven p orbitals, which aren't counted, often outweigh it.", "The isomer shift is against Ir metal, from the density at the nucleus by a straight line that is fitted to the measured shifts of 7 sites. So few sites make the known error itself unsure, and five of them are complex ions, which we calculated in salts of our own choice.", "The remaining notes are on the crystal's structure and ground state.", "The crystal's relaxation moved far from the starting structure."]}, "run_times": {"this_property": ["r²SCAN single point with electric field gradients (4 atoms, 16,848 k-points): 2.1 min on 4 vCPUs (Intel Xeon).", "r²SCAN single point with electric field gradients on a coarser k-mesh as a check (4 atoms, 6,422 k-points): 1.7 min on 4 vCPUs (Intel Xeon).", "r²SCAN single point (4 atoms, 3,564 k-points): 41 s on 4 vCPUs (Intel Xeon).", "Together these used 18 vCPU-minutes."]}}